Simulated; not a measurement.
{"material": "Rh on CdSe(0001)", "family": "semiconductors under one contact", "design": {"semiconductor": "CdSe", "face": "(0001)", "contact": "Rh"}, "name": "Rh on CdSe(0001)", "semiconductor": "CdSe", "semiconductor_face": "(0001)", "contact": "Rh", "contact_structure": "fcc", "contact_space_group": "Fm-3m", "spin": "none, so any magnetic order is left out", "terminating_element": null, "segregated_element": null, "method": "Periodic cells of alternating semiconductor and contact, each with two interfaces and its own orientation of the contact, which takes the strain. The learned potential PET-MAD chose each cell's endings and arrangement. Our DFT code then relaxed all but the semiconductor's middle in r²SCAN (PAW, 480 eV). A barrier joins r²SCAN's Fermi level to the bulk's HSE06 band edges through the electrostatic potential in that middle, with spin–orbit coupling in the valence edge. It is the named face's, and the interface energy is the mean of that face's and the opposite one's. The interface energy is against the bulk semiconductor and the strained contact, whose strain energy is the learned potential's, at the chemical potentials given, which are in the middle of any range that is left free, and against the pure element for any added atoms. That with no reservoir has each cell at the potentials that favour it least, of those that the two crystals allow. A relaxation has settled once its forces are under 0.12 eV/Å and the next step promises under 0.03 eV, or once they are under 0.35 eV/Å and two steps have gained under 0.03 eV.", "check_against_measurements": {"summary": "The calculated electron barriers were compared with 84 published values, for cleanly laid metals and a few silicides on 16 semiconductors, and their difference between two semiconductors under one contact was 0.42 eV off (root mean square), or 0.38 eV without two partly finished cases. Diamond, SiC, GaN and ZnO were then set aside, as their barriers had been 0.6 to 1.2 eV off in separate checks of changing the contact, and on the other eleven it was 0.30 eV off, against 0.58 eV for predicting none, with barriers that were 0.16 eV too low on average, and nearly 0.4 eV on ZnS, ZnTe and CdTe. The difference between two contacts on one III–V crystal was worse than predicting none, and so was that between two nitrides or other such compounds on Si or Ge. On Ge, counting a later comparison, six of the seven contacts that were calculated under 0.35 eV measure 0.49 to 0.60. The ordered alloys, InAs, GaSb, AlSb, AlP, BP, BAs, BeTe, CdSe, the polar faces of CdS, compound contacts on any of these but Si and Ge, hole barriers, interface energies and the effect of changing the face are unchecked.", "properties": {"electron barrier": {"bar": "missed, with an error in a change of 0.42 eV, against a bar of 0.40 and 1.50 for predicting no change, once two partly finished cases are counted", "least_change_taken_as_resolved": "0.45 eV"}}, "failed": {"a barrier's change between two contacts on one III–V crystal": "an error in a change of 0.22 eV, against a bar of 0.40 and 0.17 for predicting no change", "a barrier's change between two nitrides or other such compounds on Si or Ge": "an error in a change of 0.36 eV, against a bar of 0.40 and 0.26 for predicting no change"}}, "notes": ["on this polar face the barrier is rough, as the potential's slope in the semiconductor's middle is followed in a straight line to the face", "every interface is clean and at 0 K; the search lets the outer 3 to 4 Å of each crystal mix, which for a reactive metal can take up most or all of the contact, as that may be only 11 Å thick", "the search is short and can miss the lowest arrangement, and the barriers have no image lowering or band bending", "the k-mesh is shifted to leave out the zone's centre, so states at a band's very edge aren't sampled; a negative barrier means that the Fermi level lies in the band, and its size is rough", "VASP supplied the band edges' small steps from the k-mesh to the true extrema, and the spin–orbit shift", "the search could add or remove outer atoms, so the element that meets the contact needn't be the one that usually ends this face"], "caution": "Some of these results are doubtful; see the notes after them.", "electron_barrier_eV": -0.15, "hole_barrier_eV": 1.57, "hse06_band_gap_eV": 1.41, "interface_energy_J_per_m2": 1.03, "interface_energy_with_no_reservoir_J_per_m2": 1.5, "values_are": "means over the cells", "cells_without_a_result": 0, "barrier_standard_error_eV": 0.2, "barrier_standard_error_is": "from these cells' scatter", "chemical_potentials_against_the_elements_eV": {"Cd": -0.76, "Se": -0.76, "Rh": 0.0}, "cells": [{"contact_face": "(110)", "contact_strains_percent": [1.1, -0.9], "area_angstrom2": 81.8, "formula": "Cd34Rh79Se40", "electron_barrier_eV": 0.37, "hole_barrier_eV": 1.05, "interface_energy_J_per_m2": 1.01, "rough_electron_barrier_at_the_opposite_face_eV": 0.37, "depth_of_the_deepest_atom_whose_bonding_differs_from_the_bulks_angstrom": 3.6, "k_mesh": [4, 4, 1], "largest_force_eV_per_angstrom": 0.083, "relaxation_settled": true, "thickest_mixed_layer_angstrom": 0.0, "contact_atoms": 79, "contact_atoms_over_3.6_angstrom_from_the_semiconductors": 48, "structure_from_the_learned_potential": {"lattice_angstrom": [[0.0, 7.528, 0.0], [-10.865, -3.764, 0.0], [-4.996, -4.211, 38.322]], "species": ["Rh", "Rh", "Rh", "Rh", "Rh", "Rh", "Rh", "Rh", "Rh", "Rh", "Rh", "Rh", "Rh", "Rh", "Rh", "Rh", "Rh", "Rh", "Rh", "Rh", "Rh", "Rh", "Rh", "Rh", "Se", "Se", "Se", "Se", "Cd", "Cd", "Cd", "Cd", "Se", "Se", "Se", "Se", "Se", "Cd", "Cd", "Cd", "Cd", "Cd", "Se", "Se", "Se", "Se", "Se", "Cd", "Cd", "Cd", "Cd", "Cd", "Se", "Se", "Se", "Se", "Se", "Cd", "Cd", "Cd", "Cd", "Cd", "Se", "Se", "Se", "Se", "Se", "Cd", "Cd", "Cd", "Cd", "Cd", "Se", "Se", "Se", "Se", "Se", "Cd", "Cd", "Cd", "Cd", "Cd", "Se", "Se", "Se", "Se", "Se", "Cd", "Cd", "Cd", "Cd", "Cd", "Se", "Se", "Se", "Se", "Se", "Se", "Rh", "Rh", "Rh", "Rh", "Rh", "Rh", "Rh", "Rh", "Rh", "Rh", "Rh", "Rh", "Rh", "Rh", "Rh", "Rh", "Rh", "Rh", "Rh", "Rh", "Rh", "Rh", "Rh", "Rh", "Rh", "Rh", "Rh", "Rh", "Rh", "Rh", "Rh", "Rh", "Rh", "Rh", "Rh", "Rh", "Rh", "Rh", "Rh", "Rh", "Rh", "Rh", "Rh", "Rh", "Rh", "Rh", "Rh", "Rh", "Rh", "Rh", "Rh", "Rh", "Rh", "Rh", "Rh"], "cartesian_positions_angstrom": [[-4.744, 2.019, -16.337], [-4.744, 5.771, -16.336], [-2.036, 2.007, -16.339], [-2.035, 5.783, -16.34], [-7.456, -1.745, -16.333], [-7.457, 2.008, -16.333], [-10.176, -1.744, -16.328], [-10.176, 2.006, -16.327], [-0.688, 0.129, -15.057], [-6.09, 0.128, -15.042], [-0.666, 3.893, -15.032], [-8.801, 3.894, -15.024], [-6.072, 3.894, -14.993], [-8.826, 0.13, -14.977], [-3.394, 0.13, -14.971], [-3.408, 3.895, -14.975], [-2.056, 5.785, -13.626], [-2.056, 2.002, -13.628], [-4.728, 2.035, -13.613], [-4.73, 5.748, -13.613], [-7.445, 2.018, -13.6], [-7.442, -1.756, -13.594], [-10.166, -1.78, -13.543], [-10.163, 2.046, -13.535], [-6.135, 0.135, -12.573], [-0.611, 3.903, -12.557], [-8.713, 3.9, -12.551], [-0.835, 0.131, -12.555], [-6.03, 3.893, -11.894], [-8.805, 0.135, -11.832], [-3.299, 3.897, -11.871], [-3.475, 0.141, -11.818], [-2.256, 3.782, -9.37], [-4.264, -0.0, -9.299], [-6.523, 3.744, -9.303], [-8.725, -0.008, -9.242], [-10.871, -3.775, -9.399], [-10.948, -1.35, -8.438], [-6.494, -1.265, -8.439], [-8.784, 2.552, -8.414], [-2.069, 6.268, -8.394], [-4.344, 2.51, -8.385], [-10.865, -1.255, -5.757], [-6.519, -1.255, -5.757], [-8.692, 2.509, -5.757], [-2.173, 6.273, -5.757], [-4.346, 2.509, -5.757], [-8.692, 0.0, -4.877], [-4.346, 0.0, -4.877], [-6.519, 3.764, -4.877], [0.0, 0.0, -4.877], [-2.173, 3.764, -4.877], [-8.692, 0.0, -2.212], [-4.346, 0.0, -2.212], [-6.519, 3.764, -2.212], [0.0, 0.0, -2.212], [-2.173, 3.764, -2.212], [-10.865, -1.255, -1.332], [-6.519, -1.255, -1.332], [-8.692, 2.509, -1.332], [-2.173, 6.273, -1.332], [-4.346, 2.509, -1.332], [-10.865, -1.255, 1.332], [-6.519, -1.255, 1.332], [-8.692, 2.509, 1.332], [-2.173, 6.273, 1.332], [-4.346, 2.509, 1.332], [-8.692, 0.0, 2.212], [-4.346, 0.0, 2.212], [-6.519, 3.764, 2.212], [0.0, 0.0, 2.212], [-2.173, 3.764, 2.212], [-8.692, 0.0, 4.877], [-4.346, 0.0, 4.877], [-6.519, 3.764, 4.877], [0.0, 0.0, 4.877], [-2.173, 3.764, 4.877], [-10.865, -1.255, 5.757], [-6.519, -1.255, 5.757], [-8.692, 2.509, 5.757], [-2.173, 6.273, 5.757], [-4.346, 2.509, 5.757], [-10.886, -1.228, 8.437], [-6.496, -1.396, 8.394], [-8.654, 2.538, 8.435], [-2.178, 6.13, 8.398], [-4.334, 2.489, 8.446], [-8.589, -0.031, 9.214], [-4.335, -0.058, 9.203], [-0.086, 7.495, 9.229], [-6.48, 3.641, 9.583], [-2.188, 3.641, 9.591], [-9.677, -2.224, 11.51], [-9.827, 1.545, 11.513], [-6.239, 1.251, 11.612], [-2.411, 1.242, 11.629], [-6.162, -1.789, 11.78], [-2.494, 5.741, 11.802], [-4.329, -0.229, 12.043], [-0.423, 7.23, 12.23], [-8.213, -0.299, 12.238], [-2.898, 3.452, 12.474], [-5.719, 3.454, 12.476], [-8.435, 3.424, 12.575], [-0.188, 3.424, 12.578], [-1.606, 1.548, 13.925], [-7.008, 1.547, 13.921], [-4.306, 5.292, 13.938], [-7.05, -2.194, 13.958], [-1.562, 5.334, 13.962], [-9.744, -2.209, 13.97], [-9.738, 1.552, 13.97], [-4.308, 1.641, 13.966], [-0.264, 7.216, 15.246], [-8.352, -0.312, 15.248], [-8.405, 3.433, 15.28], [-0.212, 3.433, 15.283], [-2.935, 3.454, 15.289], [-5.681, 3.455, 15.286], [-5.632, -0.313, 15.25], [-2.979, -0.312, 15.26], [-7.025, 1.555, 16.604], [-7.027, -2.189, 16.62], [-9.744, 1.558, 16.631], [-9.735, -2.204, 16.63], [-1.591, 5.338, 16.624], [-1.593, 1.556, 16.608], [-4.307, 5.33, 16.606], [-4.308, 1.572, 16.61], [-8.383, -0.315, 17.969], [-8.383, 3.443, 17.957], [-0.234, 3.443, 17.958], [-0.232, 7.213, 17.948], [-2.945, 3.447, 17.949], [-2.95, -0.316, 17.967], [-5.671, 3.447, 17.944], [-5.666, -0.316, 17.945], [-9.741, -2.2, 19.314], [-9.742, 1.565, 19.314], [-1.59, 1.566, 19.316], [-1.589, 5.328, 19.316], [-4.309, 1.568, 19.307], [-4.309, 5.327, 19.307], [-7.024, 1.565, 19.312], [-7.025, -2.199, 19.313], [-0.231, 7.211, 20.625], [-0.241, 3.446, 20.644], [-2.953, -0.317, 20.637], [-2.953, 3.447, 20.636], [-5.667, -0.317, 20.622], [-5.658, 3.447, 20.614], [-8.379, -0.317, 20.648], [-8.382, 3.447, 20.65]]}, "structure_relaxed_in_r2scan": {"lattice_angstrom": [[0.0, 7.528, 0.0], [-10.865, -3.764, 0.0], [-4.996, -4.207, 38.325]], "species": ["Rh", "Rh", "Rh", "Rh", "Rh", "Rh", "Rh", "Rh", "Rh", "Rh", "Rh", "Rh", "Rh", "Rh", "Rh", "Rh", "Rh", "Rh", "Rh", "Rh", "Rh", "Rh", "Rh", "Rh", "Se", "Se", "Se", "Se", "Cd", "Cd", "Cd", "Cd", "Se", "Se", "Se", "Se", "Se", "Cd", "Cd", "Cd", "Cd", "Cd", "Se", "Se", "Se", "Se", "Se", "Cd", "Cd", "Cd", "Cd", "Cd", "Se", "Se", "Se", "Se", "Se", "Cd", "Cd", "Cd", "Cd", "Cd", "Se", "Se", "Se", "Se", "Se", "Cd", "Cd", "Cd", "Cd", "Cd", "Se", "Se", "Se", "Se", "Se", "Cd", "Cd", "Cd", "Cd", "Cd", "Se", "Se", "Se", "Se", "Se", "Cd", "Cd", "Cd", "Cd", "Cd", "Se", "Se", "Se", "Se", "Se", "Se", "Rh", "Rh", "Rh", "Rh", "Rh", "Rh", "Rh", "Rh", "Rh", "Rh", "Rh", "Rh", "Rh", "Rh", "Rh", "Rh", "Rh", "Rh", "Rh", "Rh", "Rh", "Rh", "Rh", "Rh", "Rh", "Rh", "Rh", "Rh", "Rh", "Rh", "Rh", "Rh", "Rh", "Rh", "Rh", "Rh", "Rh", "Rh", "Rh", "Rh", "Rh", "Rh", "Rh", "Rh", "Rh", "Rh", "Rh", "Rh", "Rh", "Rh", "Rh", "Rh", "Rh", "Rh", "Rh"], "cartesian_positions_angstrom": [[-4.75, 2.01, -16.347], [-4.751, 5.768, -16.346], [-2.029, 2.012, -16.354], [-2.034, 5.771, -16.353], [-7.455, -1.746, -16.35], [-7.461, 2.009, -16.35], [-10.178, -1.754, -16.344], [-10.18, 2.006, -16.34], [-0.687, 0.127, -15.051], [-6.093, 0.129, -15.036], [-0.671, 3.888, -15.048], [-8.794, 3.892, -15.033], [-6.083, 3.891, -14.982], [-8.825, 0.127, -14.963], [-3.404, 0.126, -14.963], [-3.405, 3.895, -14.963], [-2.065, 5.789, -13.634], [-2.069, 1.995, -13.635], [-4.728, 2.038, -13.601], [-4.73, 5.735, -13.591], [-7.449, 2.021, -13.607], [-7.442, -1.763, -13.597], [-10.169, -1.787, -13.543], [-10.17, 2.042, -13.538], [-6.144, 0.133, -12.566], [-0.603, 3.897, -12.582], [-8.698, 3.902, -12.531], [-0.86, 0.127, -12.544], [-6.028, 3.886, -11.904], [-8.812, 0.126, -11.856], [-3.29, 3.893, -11.883], [-3.482, 0.128, -11.827], [-2.242, 3.786, -9.361], [-4.253, 0.009, -9.29], [-6.51, 3.756, -9.298], [-8.716, 0.003, -9.253], [-10.861, -3.769, -9.383], [-10.939, -1.338, -8.444], [-6.481, -1.248, -8.444], [-8.77, 2.561, -8.418], [-2.063, 6.272, -8.395], [-4.334, 2.516, -8.384], [-10.865, -1.255, -5.757], [-6.519, -1.255, -5.757], [-8.692, 2.509, -5.757], [-2.173, 6.273, -5.757], [-4.346, 2.509, -5.757], [-8.692, 0.0, -4.877], [-4.346, 0.0, -4.877], [-6.519, 3.764, -4.877], [0.0, 0.0, -4.877], [-2.173, 3.764, -4.877], [-8.692, 0.0, -2.212], [-4.346, 0.0, -2.212], [-6.519, 3.764, -2.212], [0.0, 0.0, -2.212], [-2.173, 3.764, -2.212], [-10.865, -1.255, -1.332], [-6.519, -1.255, -1.332], [-8.692, 2.509, -1.332], [-2.173, 6.273, -1.332], [-4.346, 2.509, -1.332], [-10.865, -1.255, 1.332], [-6.519, -1.255, 1.332], [-8.692, 2.509, 1.332], [-2.173, 6.273, 1.332], [-4.346, 2.509, 1.332], [-8.692, 0.0, 2.212], [-4.346, 0.0, 2.212], [-6.519, 3.764, 2.212], [0.0, 0.0, 2.212], [-2.173, 3.764, 2.212], [-8.692, 0.0, 4.877], [-4.346, 0.0, 4.877], [-6.519, 3.764, 4.877], [0.0, 0.0, 4.877], [-2.173, 3.764, 4.877], [-10.865, -1.255, 5.757], [-6.519, -1.255, 5.757], [-8.692, 2.509, 5.757], [-2.173, 6.273, 5.757], [-4.346, 2.509, 5.757], [-10.888, -1.222, 8.428], [-6.502, -1.394, 8.38], [-8.65, 2.542, 8.427], [-2.167, 6.134, 8.384], [-4.333, 2.501, 8.434], [-8.587, -0.03, 9.24], [-4.333, -0.056, 9.2], [-0.082, 7.5, 9.251], [-6.474, 3.64, 9.598], [-2.193, 3.642, 9.606], [-9.661, -2.224, 11.517], [-9.84, 1.545, 11.52], [-6.238, 1.252, 11.641], [-2.409, 1.247, 11.652], [-6.171, -1.79, 11.768], [-2.482, 5.742, 11.787], [-4.329, -0.239, 11.984], [-0.369, 7.232, 12.297], [-8.26, -0.295, 12.282], [-2.923, 3.462, 12.486], [-5.698, 3.462, 12.486], [-8.441, 3.429, 12.622], [-0.186, 3.43, 12.615], [-1.608, 1.565, 13.928], [-7.021, 1.566, 13.928], [-4.31, 5.32, 13.904], [-7.043, -2.202, 13.955], [-1.58, 5.326, 13.959], [-9.748, -2.202, 13.99], [-9.741, 1.554, 13.99], [-4.308, 1.603, 13.933], [-0.28, 7.219, 15.292], [-8.344, -0.309, 15.289], [-8.41, 3.442, 15.291], [-0.214, 3.437, 15.296], [-2.946, 3.449, 15.284], [-5.673, 3.457, 15.277], [-5.646, -0.314, 15.285], [-2.974, -0.319, 15.283], [-7.02, 1.559, 16.617], [-7.021, -2.191, 16.633], [-9.744, 1.564, 16.649], [-9.738, -2.2, 16.647], [-1.6, 5.338, 16.636], [-1.599, 1.563, 16.63], [-4.313, 5.333, 16.618], [-4.306, 1.568, 16.612], [-8.385, -0.314, 17.98], [-8.378, 3.446, 17.962], [-0.246, 3.447, 17.96], [-0.237, 7.209, 17.955], [-2.958, 3.45, 17.951], [-2.957, -0.318, 17.984], [-5.66, 3.447, 17.942], [-5.668, -0.313, 17.958], [-9.741, -2.201, 19.311], [-9.747, 1.564, 19.313], [-1.587, 1.57, 19.315], [-1.588, 5.328, 19.308], [-4.313, 1.57, 19.299], [-4.309, 5.322, 19.304], [-7.026, 1.572, 19.311], [-7.037, -2.204, 19.309], [-0.242, 7.215, 20.628], [-0.236, 3.449, 20.638], [-2.962, -0.314, 20.634], [-2.953, 3.446, 20.634], [-5.656, -0.316, 20.603], [-5.669, 3.451, 20.606], [-8.388, -0.316, 20.656], [-8.378, 3.444, 20.652]]}}, {"contact_face": "(111)", "contact_strains_percent": [-1.8, -1.8], "area_angstrom2": 114.5, "formula": "Cd48Rh114Se57", "electron_barrier_eV": -0.38, "hole_barrier_eV": 1.79, "interface_energy_J_per_m2": 1.11, "rough_electron_barrier_at_the_opposite_face_eV": 0.0, "k_mesh": [4, 4, 1], "largest_force_eV_per_angstrom": 0.052, "relaxation_settled": true, "thickest_mixed_layer_angstrom": 0.0, "contact_atoms": 114, "contact_atoms_over_3.6_angstrom_from_the_semiconductors": 76, "structure_from_the_learned_potential": {"lattice_angstrom": [[-2.173, 11.292, 0.0], [-8.692, -7.528, 0.0], [-3.359, -2.52, 39.205]], "species": ["Rh", "Rh", "Rh", "Rh", "Rh", "Rh", "Rh", "Rh", "Rh", "Rh", "Rh", "Rh", "Rh", "Rh", "Rh", "Rh", "Rh", "Rh", "Rh", "Rh", "Rh", "Rh", "Rh", "Rh", "Rh", "Rh", "Rh", "Rh", "Rh", "Rh", "Rh", "Rh", "Rh", "Rh", "Rh", "Rh", "Rh", "Rh", "Se", "Se", "Se", "Se", "Se", "Se", "Cd", "Cd", "Cd", "Cd", "Cd", "Cd", "Se", "Se", "Se", "Se", "Se", "Se", "Se", "Cd", "Cd", "Cd", "Cd", "Cd", "Cd", "Cd", "Se", "Se", "Se", "Se", "Se", "Se", "Se", "Cd", "Cd", "Cd", "Cd", "Cd", "Cd", "Cd", "Se", "Se", "Se", "Se", "Se", "Se", "Se", "Cd", "Cd", "Cd", "Cd", "Cd", "Cd", "Cd", "Se", "Se", "Se", "Se", "Se", "Se", "Se", "Cd", "Cd", "Cd", "Cd", "Cd", "Cd", "Cd", "Se", "Se", "Se", "Se", "Se", "Se", "Se", "Cd", "Cd", "Cd", "Cd", "Cd", "Cd", "Cd", "Se", "Se", "Se", "Se", "Se", "Se", "Se", "Cd", "Cd", "Cd", "Cd", "Cd", "Cd", "Cd", "Se", "Se", "Se", "Se", "Se", "Se", "Se", "Se", "Se", "Rh", "Rh", "Rh", "Rh", "Rh", "Rh", "Rh", "Rh", "Rh", "Rh", "Rh", "Rh", "Rh", "Rh", "Rh", "Rh", "Rh", "Rh", "Rh", "Rh", "Rh", "Rh", "Rh", "Rh", "Rh", "Rh", "Rh", "Rh", "Rh", "Rh", "Rh", "Rh", "Rh", "Rh", "Rh", "Rh", "Rh", "Rh", "Rh", "Rh", "Rh", "Rh", "Rh", "Rh", "Rh", "Rh", "Rh", "Rh", "Rh", "Rh", "Rh", "Rh", "Rh", "Rh", "Rh", "Rh", "Rh", "Rh", "Rh", "Rh", "Rh", "Rh", "Rh", "Rh", "Rh", "Rh", "Rh", "Rh", "Rh", "Rh", "Rh", "Rh", "Rh", "Rh", "Rh", "Rh"], "cartesian_positions_angstrom": [[-2.408, 5.747, -16.561], [-6.861, 6.74, -16.567], [-1.601, -1.188, -16.56], [-4.348, 7.529, -16.575], [-2.962, 3.17, -16.528], [-9.956, 3.384, -16.518], [-5.496, 2.384, -16.532], [-6.645, -2.78, -16.519], [-6.058, -0.191, -16.533], [-8.009, 1.583, -16.534], [-7.438, 4.169, -16.521], [-8.583, -0.992, -16.517], [-3.541, 0.6, -16.522], [-4.128, -1.964, -16.51], [-1.817, 8.323, -16.516], [-4.927, 4.943, -16.51], [-9.144, -3.577, -16.434], [-1.02, 1.404, -16.449], [-7.22, -5.344, -16.444], [-3.923, 6.089, -14.376], [-5.811, 7.883, -14.38], [-3.314, 8.622, -14.382], [-6.968, 2.709, -14.342], [-7.555, 0.149, -14.337], [-5.045, 0.92, -14.337], [-4.469, 3.511, -14.3], [-5.599, -1.643, -14.303], [-9.5, 1.91, -14.296], [-6.164, -4.223, -14.301], [-1.956, 4.308, -14.299], [-0.582, -0.074, -14.301], [-6.409, 5.294, -14.295], [-1.38, 6.868, -14.296], [-3.086, -0.856, -14.293], [-2.507, 1.728, -14.294], [-8.935, 4.503, -14.284], [-8.125, -2.454, -14.28], [-8.695, -5.015, -14.042], [-1.573, -1.377, -12.418], [-2.588, 5.819, -12.414], [-6.71, 6.865, -12.415], [-7.09, -1.223, -12.339], [-4.083, 2.006, -12.344], [-8.382, 2.988, -12.341], [-5.788, 4.182, -11.84], [-4.356, -0.838, -11.838], [-9.417, 0.426, -11.837], [-8.492, -6.71, -11.797], [-7.324, -4.0, -11.799], [-1.562, 3.188, -11.798], [-8.816, 0.089, -9.296], [-6.39, 3.83, -9.299], [-4.363, -0.141, -9.298], [-4.35, 7.532, -9.554], [-8.697, -7.484, -9.284], [-6.555, -3.779, -9.286], [-2.143, 3.751, -9.287], [-8.696, -5.012, -8.338], [-2.326, 6.34, -8.407], [-6.633, -1.254, -8.424], [-8.644, 2.611, -8.425], [-2.156, -1.409, -8.408], [-4.291, 2.422, -8.425], [-6.393, 6.376, -8.408], [-8.692, -5.018, -5.757], [-2.173, 6.273, -5.757], [-6.519, -1.255, -5.757], [-8.692, 2.509, -5.757], [-2.173, -1.255, -5.757], [-4.346, 2.509, -5.757], [-6.519, 6.273, -5.757], [-6.519, -3.764, -4.877], [-8.692, 0.0, -4.877], [-4.346, 0.0, -4.877], [-6.519, 3.764, -4.877], [0.0, 0.0, -4.877], [-2.173, 3.764, -4.877], [-4.346, 7.528, -4.877], [-6.519, -3.764, -2.212], [-8.692, 0.0, -2.212], [-4.346, 0.0, -2.212], [-6.519, 3.764, -2.212], [0.0, 0.0, -2.212], [-2.173, 3.764, -2.212], [-4.346, 7.528, -2.212], [-8.692, -5.018, -1.332], [-2.173, 6.273, -1.332], [-6.519, -1.255, -1.332], [-8.692, 2.509, -1.332], [-2.173, -1.255, -1.332], [-4.346, 2.509, -1.332], [-6.519, 6.273, -1.332], [-8.692, -5.018, 1.332], [-2.173, 6.273, 1.332], [-6.519, -1.255, 1.332], [-8.692, 2.509, 1.332], [-2.173, -1.255, 1.332], [-4.346, 2.509, 1.332], [-6.519, 6.273, 1.332], [-6.519, -3.764, 2.212], [-8.692, 0.0, 2.212], [-4.346, 0.0, 2.212], [-6.519, 3.764, 2.212], [0.0, 0.0, 2.212], [-2.173, 3.764, 2.212], [-4.346, 7.528, 2.212], [-6.519, -3.764, 4.877], [-8.692, 0.0, 4.877], [-4.346, 0.0, 4.877], [-6.519, 3.764, 4.877], [0.0, 0.0, 4.877], [-2.173, 3.764, 4.877], [-4.346, 7.528, 4.877], [-8.692, -5.018, 5.757], [-2.173, 6.273, 5.757], [-6.519, -1.255, 5.757], [-8.692, 2.509, 5.757], [-2.173, -1.255, 5.757], [-4.346, 2.509, 5.757], [-6.519, 6.273, 5.757], [-8.73, -4.985, 8.439], [-2.174, 6.266, 8.461], [-6.54, -1.227, 8.434], [-8.72, 2.511, 8.449], [-2.13, -1.242, 8.478], [-4.292, 2.485, 8.436], [-6.507, 6.259, 8.446], [-6.531, -3.755, 9.14], [-6.503, 3.712, 9.142], [-4.346, -0.019, 9.272], [-4.335, 7.548, 9.301], [-8.729, -0.002, 9.356], [0.014, 0.056, 9.353], [-2.164, 3.795, 9.455], [-2.229, 9.134, 11.779], [-2.674, 2.301, 11.833], [-7.641, 0.638, 11.846], [-9.53, -2.374, 11.848], [-7.896, -6.675, 11.918], [-6.288, -3.659, 11.898], [-5.984, 3.587, 11.91], [-4.45, 6.721, 11.923], [-4.192, -0.86, 11.938], [-9.31, 1.306, 13.507], [-4.289, 2.929, 13.51], [-2.578, 10.689, 13.544], [-7.933, -3.013, 13.546], [-5.384, -2.204, 13.577], [-1.763, 3.724, 13.591], [-3.188, 8.03, 13.609], [-6.811, 2.122, 13.63], [-8.741, 3.935, 13.842], [-2.871, -1.422, 13.869], [-4.837, 0.368, 13.885], [-3.73, 5.48, 13.892], [-9.903, -1.229, 13.891], [-5.679, 7.267, 13.908], [-2.316, 1.148, 13.915], [-7.36, -0.465, 13.914], [-8.516, -5.56, 13.926], [-5.982, -4.816, 13.936], [-6.259, 4.738, 13.928], [-2.098, 9.163, 15.899], [-8.282, 2.416, 15.97], [-3.239, 3.999, 15.976], [-6.896, -1.946, 15.988], [-9.41, -2.733, 15.982], [-5.752, 3.202, 15.996], [-1.849, -0.344, 16.023], [-4.605, 8.386, 16.042], [-4.395, -1.141, 16.038], [-6.337, 0.661, 16.046], [-3.818, 1.455, 16.06], [-10.228, 4.199, 16.05], [-4.961, -3.692, 16.074], [-2.678, 6.601, 16.049], [-8.856, -0.136, 16.049], [-1.305, 2.249, 16.074], [-7.48, -4.484, 16.085], [-7.716, 4.998, 16.078], [-5.189, 5.794, 16.104], [-6.674, 6.13, 18.253], [-4.158, 6.927, 18.286], [-3.935, -2.581, 18.245], [-5.874, -0.809, 18.224], [-3.583, 9.491, 18.242], [-3.354, -0.01, 18.261], [-5.308, 1.774, 18.231], [-9.769, 2.752, 18.214], [-0.839, 0.774, 18.246], [-2.795, 2.56, 18.279], [-4.723, 4.336, 18.237], [-7.25, 3.535, 18.252], [-7.026, -5.951, 18.266], [-8.972, -4.164, 18.239], [-2.217, 5.134, 18.229], [-6.454, -3.373, 18.299], [-8.391, -1.595, 18.232], [-1.65, 7.721, 18.212], [-7.827, 0.983, 18.267], [-5.642, 7.261, 20.49], [-3.134, 8.058, 20.455], [-2.896, -1.453, 20.474], [-4.845, 0.316, 20.469], [-2.562, 10.624, 20.486], [-2.338, 1.111, 20.486], [-4.274, 2.889, 20.507], [-8.743, 3.883, 20.432], [-8.519, -5.614, 20.49], [-1.765, 3.686, 20.45], [-3.696, 5.467, 20.472], [-6.216, 4.672, 20.433], [-5.993, -4.827, 20.457], [-7.942, -3.033, 20.481], [-9.883, -1.26, 20.472], [-5.412, -2.245, 20.497], [-7.358, -0.472, 20.442], [-9.315, 1.307, 20.476], [-6.792, 2.094, 20.488]]}, "structure_relaxed_in_r2scan": {"lattice_angstrom": [[-2.173, 11.292, 0.0], [-8.692, -7.528, 0.0], [-3.371, -2.516, 39.191]], "species": ["Rh", "Rh", "Rh", "Rh", "Rh", "Rh", "Rh", "Rh", "Rh", "Rh", "Rh", "Rh", "Rh", "Rh", "Rh", "Rh", "Rh", "Rh", "Rh", "Rh", "Rh", "Rh", "Rh", "Rh", "Rh", "Rh", "Rh", "Rh", "Rh", "Rh", "Rh", "Rh", "Rh", "Rh", "Rh", "Rh", "Rh", "Rh", "Se", "Se", "Se", "Se", "Se", "Se", "Cd", "Cd", "Cd", "Cd", "Cd", "Cd", "Se", "Se", "Se", "Se", "Se", "Se", "Se", "Cd", "Cd", "Cd", "Cd", "Cd", "Cd", "Cd", "Se", "Se", "Se", "Se", "Se", "Se", "Se", "Cd", "Cd", "Cd", "Cd", "Cd", "Cd", "Cd", "Se", "Se", "Se", "Se", "Se", "Se", "Se", "Cd", "Cd", "Cd", "Cd", "Cd", "Cd", "Cd", "Se", "Se", "Se", "Se", "Se", "Se", "Se", "Cd", "Cd", "Cd", "Cd", "Cd", "Cd", "Cd", "Se", "Se", "Se", "Se", "Se", "Se", "Se", "Cd", "Cd", "Cd", "Cd", "Cd", "Cd", "Cd", "Se", "Se", "Se", "Se", "Se", "Se", "Se", "Cd", "Cd", "Cd", "Cd", "Cd", "Cd", "Cd", "Se", "Se", "Se", "Se", "Se", "Se", "Se", "Se", "Se", "Rh", "Rh", "Rh", "Rh", "Rh", "Rh", "Rh", "Rh", "Rh", "Rh", "Rh", "Rh", "Rh", "Rh", "Rh", "Rh", "Rh", "Rh", "Rh", "Rh", "Rh", "Rh", "Rh", "Rh", "Rh", "Rh", "Rh", "Rh", "Rh", "Rh", "Rh", "Rh", "Rh", "Rh", "Rh", "Rh", "Rh", "Rh", "Rh", "Rh", "Rh", "Rh", "Rh", "Rh", "Rh", "Rh", "Rh", "Rh", "Rh", "Rh", "Rh", "Rh", "Rh", "Rh", "Rh", "Rh", "Rh", "Rh", "Rh", "Rh", "Rh", "Rh", "Rh", "Rh", "Rh", "Rh", "Rh", "Rh", "Rh", "Rh", "Rh", "Rh", "Rh", "Rh", "Rh", "Rh"], "cartesian_positions_angstrom": [[-2.394, 5.744, -16.566], [-6.851, 6.732, -16.569], [-1.599, -1.19, -16.56], [-4.337, 7.525, -16.573], [-2.958, 3.176, -16.533], [-9.951, 3.377, -16.523], [-5.489, 2.378, -16.52], [-6.629, -2.779, -16.521], [-6.052, -0.197, -16.54], [-7.998, 1.582, -16.529], [-7.432, 4.168, -16.528], [-8.578, -1.003, -16.524], [-3.524, 0.594, -16.521], [-4.123, -1.969, -16.508], [-1.815, 8.317, -16.514], [-4.917, 4.945, -16.511], [-9.14, -3.58, -16.44], [-1.011, 1.396, -16.473], [-7.204, -5.349, -16.462], [-3.909, 6.079, -14.374], [-5.809, 7.869, -14.376], [-3.312, 8.627, -14.378], [-6.967, 2.703, -14.328], [-7.548, 0.139, -14.333], [-5.041, 0.916, -14.324], [-4.47, 3.514, -14.281], [-5.588, -1.645, -14.294], [-9.493, 1.895, -14.285], [-6.156, -4.238, -14.299], [-1.947, 4.313, -14.288], [-0.586, -0.08, -14.304], [-6.388, 5.292, -14.278], [-1.385, 6.869, -14.282], [-3.086, -0.876, -14.27], [-2.504, 1.724, -14.31], [-8.932, 4.494, -14.3], [-8.121, -2.46, -14.276], [-8.689, -5.017, -14.029], [-1.58, -1.381, -12.404], [-2.577, 5.839, -12.397], [-6.702, 6.849, -12.409], [-7.075, -1.242, -12.351], [-4.062, 2.023, -12.364], [-8.412, 2.986, -12.352], [-5.82, 4.156, -11.851], [-4.35, -0.81, -11.847], [-9.381, 0.405, -11.851], [-8.506, -6.708, -11.82], [-7.313, -4.011, -11.817], [-1.55, 3.203, -11.816], [-8.817, 0.091, -9.275], [-6.382, 3.828, -9.28], [-4.364, -0.147, -9.279], [-4.348, 7.532, -9.523], [-8.69, -7.484, -9.272], [-6.557, -3.78, -9.268], [-2.14, 3.742, -9.272], [-8.694, -5.017, -8.342], [-2.323, 6.323, -8.421], [-6.641, -1.252, -8.439], [-8.636, 2.616, -8.44], [-2.14, -1.403, -8.421], [-4.287, 2.409, -8.439], [-6.405, 6.381, -8.42], [-8.692, -5.018, -5.757], [-2.173, 6.273, -5.757], [-6.519, -1.255, -5.757], [-8.692, 2.509, -5.757], [-2.173, -1.255, -5.757], [-4.346, 2.509, -5.757], [-6.519, 6.273, -5.757], [-6.519, -3.764, -4.877], [-8.692, 0.0, -4.877], [-4.346, 0.0, -4.877], [-6.519, 3.764, -4.877], [0.0, 0.0, -4.877], [-2.173, 3.764, -4.877], [-4.346, 7.528, -4.877], [-6.519, -3.764, -2.212], [-8.692, 0.0, -2.212], [-4.346, 0.0, -2.212], [-6.519, 3.764, -2.212], [0.0, 0.0, -2.212], [-2.173, 3.764, -2.212], [-4.346, 7.528, -2.212], [-8.692, -5.018, -1.332], [-2.173, 6.273, -1.332], [-6.519, -1.255, -1.332], [-8.692, 2.509, -1.332], [-2.173, -1.255, -1.332], [-4.346, 2.509, -1.332], [-6.519, 6.273, -1.332], [-8.692, -5.018, 1.332], [-2.173, 6.273, 1.332], [-6.519, -1.255, 1.332], [-8.692, 2.509, 1.332], [-2.173, -1.255, 1.332], [-4.346, 2.509, 1.332], [-6.519, 6.273, 1.332], [-6.519, -3.764, 2.212], [-8.692, 0.0, 2.212], [-4.346, 0.0, 2.212], [-6.519, 3.764, 2.212], [0.0, 0.0, 2.212], [-2.173, 3.764, 2.212], [-4.346, 7.528, 2.212], [-6.519, -3.764, 4.877], [-8.692, 0.0, 4.877], [-4.346, 0.0, 4.877], [-6.519, 3.764, 4.877], [0.0, 0.0, 4.877], [-2.173, 3.764, 4.877], [-4.346, 7.528, 4.877], [-8.692, -5.018, 5.757], [-2.173, 6.273, 5.757], [-6.519, -1.255, 5.757], [-8.692, 2.509, 5.757], [-2.173, -1.255, 5.757], [-4.346, 2.509, 5.757], [-6.519, 6.273, 5.757], [-8.738, -4.997, 8.417], [-2.215, 6.258, 8.42], [-6.567, -1.216, 8.416], [-8.716, 2.472, 8.422], [-2.153, -1.218, 8.45], [-4.293, 2.503, 8.418], [-6.511, 6.267, 8.436], [-6.545, -3.746, 9.126], [-6.521, 3.709, 9.143], [-4.379, 0.004, 9.274], [-4.341, 7.581, 9.31], [-8.791, -0.048, 9.423], [0.03, 0.029, 9.334], [-2.151, 3.804, 9.489], [-2.216, 9.119, 11.778], [-2.67, 2.29, 11.833], [-7.641, 0.62, 11.83], [-9.54, -2.348, 11.811], [-7.899, -6.708, 11.888], [-6.295, -3.67, 11.894], [-5.993, 3.587, 11.898], [-4.416, 6.718, 11.909], [-4.188, -0.878, 11.902], [-9.293, 1.296, 13.508], [-4.298, 2.915, 13.51], [-2.571, 10.689, 13.553], [-7.946, -3.019, 13.526], [-5.376, -2.217, 13.573], [-1.758, 3.714, 13.562], [-3.193, 8.017, 13.61], [-6.792, 2.122, 13.668], [-8.753, 3.928, 13.855], [-2.87, -1.422, 13.853], [-4.846, 0.342, 13.872], [-3.721, 5.46, 13.906], [-9.908, -1.234, 13.903], [-5.681, 7.244, 13.883], [-2.311, 1.127, 13.91], [-7.352, -0.484, 13.908], [-8.517, -5.565, 13.919], [-5.976, -4.83, 13.93], [-6.274, 4.732, 13.922], [-2.1, 9.168, 15.9], [-8.286, 2.422, 16.002], [-3.234, 4.007, 15.989], [-6.894, -1.945, 15.992], [-9.413, -2.729, 15.986], [-5.753, 3.214, 16.007], [-1.852, -0.336, 16.026], [-4.609, 8.39, 16.017], [-4.39, -1.129, 16.037], [-6.332, 0.669, 16.026], [-3.82, 1.459, 16.048], [-10.233, 4.208, 16.057], [-4.96, -3.686, 16.065], [-2.676, 6.606, 16.055], [-8.855, -0.135, 16.039], [-1.306, 2.256, 16.059], [-7.482, -4.485, 16.086], [-7.714, 5.006, 16.064], [-5.188, 5.798, 16.098], [-6.679, 6.133, 18.252], [-4.16, 6.926, 18.271], [-3.936, -2.583, 18.247], [-5.88, -0.808, 18.212], [-3.589, 9.486, 18.216], [-3.354, -0.008, 18.268], [-5.309, 1.768, 18.231], [-9.774, 2.752, 18.224], [-0.848, 0.776, 18.255], [-2.796, 2.56, 18.253], [-4.726, 4.336, 18.237], [-7.253, 3.538, 18.244], [-7.022, -5.954, 18.262], [-8.974, -4.17, 18.235], [-2.22, 5.135, 18.237], [-6.454, -3.374, 18.289], [-8.392, -1.594, 18.231], [-1.648, 7.717, 18.216], [-7.825, 0.98, 18.25], [-5.644, 7.258, 20.467], [-3.134, 8.052, 20.449], [-2.897, -1.458, 20.461], [-4.85, 0.318, 20.458], [-2.569, 10.62, 20.452], [-2.342, 1.11, 20.494], [-4.276, 2.889, 20.469], [-8.741, 3.881, 20.427], [-8.523, -5.614, 20.467], [-1.766, 3.684, 20.437], [-3.699, 5.466, 20.475], [-6.216, 4.676, 20.418], [-6.0, -4.831, 20.455], [-7.941, -3.037, 20.471], [-9.884, -1.259, 20.452], [-5.416, -2.245, 20.469], [-7.364, -0.471, 20.444], [-9.318, 1.308, 20.467], [-6.798, 2.091, 20.465]]}}, {"contact_face": "(110)", "contact_strains_percent": [-0.9, -2.9], "area_angstrom2": 98.1, "formula": "Cd41Rh100Se49", "electron_barrier_eV": -0.05, "hole_barrier_eV": 1.47, "interface_energy_J_per_m2": 1.14, "rough_electron_barrier_at_the_opposite_face_eV": 0.36, "k_mesh": [4, 2, 1], "largest_force_eV_per_angstrom": 0.096, "relaxation_settled": true, "thickest_mixed_layer_angstrom": 0.0, "contact_atoms": 100, "contact_atoms_over_3.6_angstrom_from_the_semiconductors": 62, "structure_from_the_learned_potential": {"lattice_angstrom": [[-8.692, 0.0, 0.0], [2.173, -11.292, 0.0], [-2.53, 5.618, 39.187]], "species": ["Rh", "Rh", "Rh", "Rh", "Rh", "Rh", "Rh", "Rh", "Rh", "Rh", "Rh", "Rh", "Rh", "Rh", "Rh", "Rh", "Rh", "Rh", "Rh", "Rh", "Rh", "Rh", "Rh", "Rh", "Rh", "Rh", "Rh", "Rh", "Rh", "Rh", "Se", "Se", "Se", "Se", "Cd", "Cd", "Cd", "Se", "Se", "Cd", "Cd", "Se", "Se", "Se", "Se", "Se", "Se", "Cd", "Cd", "Cd", "Cd", "Cd", "Cd", "Se", "Se", "Se", "Se", "Se", "Se", "Cd", "Cd", "Cd", "Cd", "Cd", "Cd", "Se", "Se", "Se", "Se", "Se", "Se", "Cd", "Cd", "Cd", "Cd", "Cd", "Cd", "Se", "Se", "Se", "Se", "Se", "Se", "Cd", "Cd", "Cd", "Cd", "Cd", "Cd", "Se", "Se", "Se", "Se", "Se", "Se", "Cd", "Cd", "Cd", "Cd", "Cd", "Cd", "Se", "Se", "Se", "Se", "Se", "Se", "Cd", "Cd", "Cd", "Cd", "Cd", "Cd", "Se", "Se", "Se", "Se", "Se", "Se", "Se", "Rh", "Rh", "Rh", "Rh", "Rh", "Rh", "Rh", "Rh", "Rh", "Rh", "Rh", "Rh", "Rh", "Rh", "Rh", "Rh", "Rh", "Rh", "Rh", "Rh", "Rh", "Rh", "Rh", "Rh", "Rh", "Rh", "Rh", "Rh", "Rh", "Rh", "Rh", "Rh", "Rh", "Rh", "Rh", "Rh", "Rh", "Rh", "Rh", "Rh", "Rh", "Rh", "Rh", "Rh", "Rh", "Rh", "Rh", "Rh", "Rh", "Rh", "Rh", "Rh", "Rh", "Rh", "Rh", "Rh", "Rh", "Rh", "Rh", "Rh", "Rh", "Rh", "Rh", "Rh", "Rh", "Rh", "Rh", "Rh", "Rh", "Rh"], "cartesian_positions_angstrom": [[-4.233, -6.747, -16.602], [-0.317, -9.009, -16.598], [-0.969, -1.149, -16.599], [-5.744, -3.384, -16.59], [0.543, -4.521, -16.586], [-5.096, -11.292, -16.579], [-3.362, -2.235, -16.586], [-6.622, -7.896, -16.583], [-1.839, -5.634, -16.58], [-2.713, -10.133, -16.57], [-4.67, -9.015, -15.27], [-7.688, -2.271, -15.28], [-6.214, -5.635, -15.28], [-3.795, -4.505, -15.266], [-0.739, -11.273, -15.26], [1.636, -10.166, -15.237], [-1.378, -3.43, -15.225], [-5.301, -1.113, -15.222], [-2.29, -7.825, -15.208], [0.103, -6.744, -15.194], [-0.309, -9.014, -13.942], [-0.935, -1.141, -13.902], [-3.347, -2.213, -13.871], [-2.693, -10.13, -13.85], [-4.282, -6.702, -13.751], [-5.072, -11.301, -13.76], [-6.652, -7.935, -13.763], [0.559, -4.517, -13.735], [-5.743, -3.327, -13.72], [-1.831, -5.67, -13.696], [-3.685, -4.368, -12.792], [-4.684, -9.056, -12.736], [-7.654, -2.22, -12.667], [-6.34, -5.783, -12.574], [1.434, -10.314, -12.057], [-0.049, -6.969, -12.01], [-5.021, -0.901, -11.969], [-1.415, -9.544, -11.889], [-2.172, -1.547, -11.888], [-1.016, -4.09, -11.478], [-2.904, -7.105, -11.429], [2.06, -11.193, -9.496], [-4.565, -0.174, -9.331], [0.051, -7.518, -9.348], [-6.544, -3.755, -9.536], [-4.23, -7.458, -9.203], [-2.074, -3.836, -9.078], [-6.469, -8.788, -8.424], [0.217, -5.05, -8.345], [-2.122, -8.912, -8.414], [-4.46, -4.902, -8.414], [-6.745, -1.379, -8.408], [-2.236, -1.212, -8.453], [-6.519, -8.782, -5.757], [0.0, -5.018, -5.757], [-2.173, -8.782, -5.757], [-4.346, -5.018, -5.757], [-6.519, -1.255, -5.757], [-2.173, -1.255, -5.757], [-4.346, -7.528, -4.877], [-6.519, -3.764, -4.877], [0.0, -7.528, -4.877], [-2.173, -3.764, -4.877], [-4.346, 0.0, -4.877], [0.0, 0.0, -4.877], [-4.346, -7.528, -2.212], [-6.519, -3.764, -2.212], [0.0, -7.528, -2.212], [-2.173, -3.764, -2.212], [-4.346, 0.0, -2.212], [0.0, 0.0, -2.212], [-6.519, -8.782, -1.332], [0.0, -5.018, -1.332], [-2.173, -8.782, -1.332], [-4.346, -5.018, -1.332], [-6.519, -1.255, -1.332], [-2.173, -1.255, -1.332], [-6.519, -8.782, 1.332], [0.0, -5.018, 1.332], [-2.173, -8.782, 1.332], [-4.346, -5.018, 1.332], [-6.519, -1.255, 1.332], [-2.173, -1.255, 1.332], [-4.346, -7.528, 2.212], [-6.519, -3.764, 2.212], [0.0, -7.528, 2.212], [-2.173, -3.764, 2.212], [-4.346, 0.0, 2.212], [0.0, 0.0, 2.212], [-4.346, -7.528, 4.877], [-6.519, -3.764, 4.877], [0.0, -7.528, 4.877], [-2.173, -3.764, 4.877], [-4.346, 0.0, 4.877], [0.0, 0.0, 4.877], [-6.519, -8.782, 5.757], [0.0, -5.018, 5.757], [-2.173, -8.782, 5.757], [-4.346, -5.018, 5.757], [-6.519, -1.255, 5.757], [-2.173, -1.255, 5.757], [-6.567, -8.756, 8.441], [-0.07, -5.069, 8.409], [-1.968, -8.787, 8.415], [-4.285, -5.062, 8.433], [-6.608, -1.272, 8.454], [-2.054, -1.2, 8.452], [-2.167, -11.332, 9.006], [-4.249, -7.661, 9.054], [-6.53, -3.834, 9.063], [-2.145, -3.688, 9.261], [-8.622, 0.108, 9.643], [0.183, -7.406, 9.802], [-2.311, -7.191, 11.507], [-6.784, -5.225, 11.542], [-4.945, -0.397, 11.732], [-0.065, -10.128, 11.558], [-0.184, -1.98, 11.939], [-5.546, -8.774, 11.735], [-3.192, -3.558, 11.903], [-0.357, -5.863, 12.142], [-0.126, 0.352, 12.496], [-2.567, -1.004, 12.739], [0.83, -8.183, 12.722], [-1.719, -9.002, 13.021], [-7.311, -3.473, 13.07], [-5.631, -6.745, 13.068], [-4.943, -2.354, 13.059], [-4.108, -10.177, 13.048], [-3.173, -5.662, 13.092], [-0.528, -2.154, 14.348], [-6.811, -1.116, 14.394], [0.204, -10.2, 14.478], [-6.071, -9.062, 14.498], [-4.369, -0.012, 14.465], [-2.842, -3.357, 14.39], [-3.694, -7.917, 14.436], [-5.245, -4.547, 14.436], [-1.278, -6.83, 14.462], [1.056, -5.711, 14.455], [-0.901, -4.497, 15.677], [-7.235, -3.383, 15.748], [-0.033, -0.006, 15.794], [-1.75, -9.07, 15.793], [0.635, -7.941, 15.78], [-2.415, -1.136, 15.794], [-3.266, -5.655, 15.772], [-4.821, -2.265, 15.786], [-4.153, -10.199, 15.8], [-5.68, -6.806, 15.816], [-4.368, -0.013, 17.161], [-6.762, -1.169, 17.131], [-5.245, -4.533, 17.113], [-3.711, -7.912, 17.132], [-0.468, -2.279, 17.144], [1.051, -5.655, 17.141], [-6.106, -9.066, 17.17], [-2.85, -3.394, 17.118], [-1.319, -6.77, 17.131], [0.194, -10.181, 17.178], [-4.804, -2.282, 18.51], [-7.203, -3.406, 18.491], [-5.678, -6.783, 18.516], [-4.151, -10.182, 18.498], [-0.896, -4.527, 18.508], [0.627, -7.911, 18.505], [-0.024, -0.023, 18.516], [-3.285, -5.654, 18.499], [-1.761, -9.045, 18.516], [-2.411, -1.157, 18.516], [-5.243, -4.528, 19.848], [1.063, -5.661, 19.878], [-6.104, -9.048, 19.875], [-6.758, -1.152, 19.855], [-1.331, -6.789, 19.843], [0.192, -10.179, 19.872], [-0.458, -2.281, 19.887], [-3.721, -7.912, 19.843], [-4.372, -0.014, 19.863], [-2.853, -3.406, 19.852], [-5.667, -6.789, 21.231], [0.629, -7.919, 21.216], [-0.024, -0.013, 21.212], [-7.193, -3.407, 21.228], [-1.767, -9.048, 21.223], [-2.42, -1.148, 21.23], [-0.898, -4.538, 21.224], [-4.146, -10.177, 21.213], [-4.806, -2.278, 21.227], [-3.285, -5.66, 21.226]]}, "structure_relaxed_in_r2scan": {"lattice_angstrom": [[-8.692, 0.0, 0.0], [2.173, -11.292, 0.0], [-2.533, 5.619, 39.184]], "species": ["Rh", "Rh", "Rh", "Rh", "Rh", "Rh", "Rh", "Rh", "Rh", "Rh", "Rh", "Rh", "Rh", "Rh", "Rh", "Rh", "Rh", "Rh", "Rh", "Rh", "Rh", "Rh", "Rh", "Rh", "Rh", "Rh", "Rh", "Rh", "Rh", "Rh", "Se", "Se", "Se", "Se", "Cd", "Cd", "Cd", "Se", "Se", "Cd", "Cd", "Se", "Se", "Se", "Se", "Se", "Se", "Cd", "Cd", "Cd", "Cd", "Cd", "Cd", "Se", "Se", "Se", "Se", "Se", "Se", "Cd", "Cd", "Cd", "Cd", "Cd", "Cd", "Se", "Se", "Se", "Se", "Se", "Se", "Cd", "Cd", "Cd", "Cd", "Cd", "Cd", "Se", "Se", "Se", "Se", "Se", "Se", "Cd", "Cd", "Cd", "Cd", "Cd", "Cd", "Se", "Se", "Se", "Se", "Se", "Se", "Cd", "Cd", "Cd", "Cd", "Cd", "Cd", "Se", "Se", "Se", "Se", "Se", "Se", "Cd", "Cd", "Cd", "Cd", "Cd", "Cd", "Se", "Se", "Se", "Se", "Se", "Se", "Se", "Rh", "Rh", "Rh", "Rh", "Rh", "Rh", "Rh", "Rh", "Rh", "Rh", "Rh", "Rh", "Rh", "Rh", "Rh", "Rh", "Rh", "Rh", "Rh", "Rh", "Rh", "Rh", "Rh", "Rh", "Rh", "Rh", "Rh", "Rh", "Rh", "Rh", "Rh", "Rh", "Rh", "Rh", "Rh", "Rh", "Rh", "Rh", "Rh", "Rh", "Rh", "Rh", "Rh", "Rh", "Rh", "Rh", "Rh", "Rh", "Rh", "Rh", "Rh", "Rh", "Rh", "Rh", "Rh", "Rh", "Rh", "Rh", "Rh", "Rh", "Rh", "Rh", "Rh", "Rh", "Rh", "Rh", "Rh", "Rh", "Rh", "Rh"], "cartesian_positions_angstrom": [[-4.227, -6.748, -16.621], [-0.318, -9.008, -16.59], [-0.968, -1.137, -16.619], [-5.744, -3.383, -16.607], [0.55, -4.523, -16.605], [-5.096, -11.292, -16.606], [-3.364, -2.231, -16.608], [-6.616, -7.896, -16.601], [-1.837, -5.636, -16.614], [-2.71, -10.141, -16.584], [-4.664, -9.017, -15.287], [-7.691, -2.263, -15.296], [-6.213, -5.634, -15.259], [-3.787, -4.512, -15.287], [-0.741, -11.285, -15.279], [1.634, -10.167, -15.255], [-1.385, -3.416, -15.235], [-5.3, -1.108, -15.225], [-2.278, -7.846, -15.231], [0.09, -6.739, -15.198], [-0.308, -9.038, -13.939], [-0.956, -1.126, -13.92], [-3.331, -2.225, -13.893], [-2.678, -10.116, -13.873], [-4.272, -6.72, -13.754], [-5.077, -11.297, -13.77], [-6.662, -7.957, -13.79], [0.536, -4.507, -13.762], [-5.728, -3.329, -13.744], [-1.832, -5.646, -13.718], [-3.699, -4.386, -12.77], [-4.705, -9.058, -12.757], [-7.606, -2.204, -12.692], [-6.372, -5.806, -12.644], [1.428, -10.328, -12.06], [-0.067, -6.976, -12.031], [-4.998, -0.894, -12.008], [-1.413, -9.551, -11.876], [-2.178, -1.533, -11.88], [-1.017, -4.074, -11.501], [-2.903, -7.115, -11.445], [2.072, -11.189, -9.475], [-4.564, -0.162, -9.308], [0.043, -7.515, -9.321], [-6.532, -3.757, -9.509], [-4.23, -7.459, -9.199], [-2.062, -3.832, -9.073], [-6.466, -8.776, -8.434], [0.211, -5.048, -8.348], [-2.125, -8.912, -8.419], [-4.437, -4.902, -8.423], [-6.741, -1.376, -8.412], [-2.237, -1.21, -8.475], [-6.519, -8.782, -5.757], [0.0, -5.018, -5.757], [-2.173, -8.782, -5.757], [-4.346, -5.018, -5.757], [-6.519, -1.255, -5.757], [-2.173, -1.255, -5.757], [-4.346, -7.528, -4.877], [-6.519, -3.764, -4.877], [0.0, -7.528, -4.877], [-2.173, -3.764, -4.877], [-4.346, 0.0, -4.877], [0.0, 0.0, -4.877], [-4.346, -7.528, -2.212], [-6.519, -3.764, -2.212], [0.0, -7.528, -2.212], [-2.173, -3.764, -2.212], [-4.346, 0.0, -2.212], [0.0, 0.0, -2.212], [-6.519, -8.782, -1.332], [0.0, -5.018, -1.332], [-2.173, -8.782, -1.332], [-4.346, -5.018, -1.332], [-6.519, -1.255, -1.332], [-2.173, -1.255, -1.332], [-6.519, -8.782, 1.332], [0.0, -5.018, 1.332], [-2.173, -8.782, 1.332], [-4.346, -5.018, 1.332], [-6.519, -1.255, 1.332], [-2.173, -1.255, 1.332], [-4.346, -7.528, 2.212], [-6.519, -3.764, 2.212], [0.0, -7.528, 2.212], [-2.173, -3.764, 2.212], [-4.346, 0.0, 2.212], [0.0, 0.0, 2.212], [-4.346, -7.528, 4.877], [-6.519, -3.764, 4.877], [0.0, -7.528, 4.877], [-2.173, -3.764, 4.877], [-4.346, 0.0, 4.877], [0.0, 0.0, 4.877], [-6.519, -8.782, 5.757], [0.0, -5.018, 5.757], [-2.173, -8.782, 5.757], [-4.346, -5.018, 5.757], [-6.519, -1.255, 5.757], [-2.173, -1.255, 5.757], [-6.557, -8.753, 8.431], [-0.059, -5.05, 8.392], [-1.976, -8.791, 8.402], [-4.295, -5.055, 8.43], [-6.613, -1.263, 8.453], [-2.047, -1.205, 8.438], [-2.158, -11.34, 9.014], [-4.243, -7.648, 9.073], [-6.53, -3.817, 9.11], [-2.142, -3.699, 9.263], [-8.64, 0.113, 9.683], [0.172, -7.414, 9.78], [-2.322, -7.189, 11.5], [-6.811, -5.225, 11.56], [-4.904, -0.409, 11.752], [-0.057, -10.096, 11.578], [-0.238, -1.999, 11.952], [-5.552, -8.769, 11.765], [-3.196, -3.58, 11.9], [-0.378, -5.876, 12.068], [-0.11, 0.318, 12.543], [-2.572, -1.002, 12.677], [0.821, -8.174, 12.773], [-1.738, -9.003, 13.017], [-7.275, -3.424, 13.061], [-5.624, -6.73, 13.069], [-4.915, -2.37, 13.082], [-4.109, -10.19, 13.07], [-3.201, -5.664, 13.086], [-0.519, -2.182, 14.384], [-6.81, -1.126, 14.376], [0.208, -10.209, 14.466], [-6.059, -9.056, 14.485], [-4.37, -0.022, 14.446], [-2.839, -3.375, 14.409], [-3.669, -7.904, 14.427], [-5.26, -4.557, 14.422], [-1.272, -6.822, 14.462], [1.045, -5.702, 14.442], [-0.898, -4.506, 15.724], [-7.231, -3.39, 15.756], [-0.031, 0.0, 15.814], [-1.748, -9.069, 15.792], [0.646, -7.944, 15.777], [-2.413, -1.14, 15.805], [-3.265, -5.66, 15.767], [-4.824, -2.274, 15.79], [-4.142, -10.197, 15.798], [-5.674, -6.799, 15.809], [-4.369, -0.012, 17.154], [-6.759, -1.166, 17.131], [-5.247, -4.54, 17.117], [-3.712, -7.909, 17.137], [-0.462, -2.28, 17.154], [1.055, -5.67, 17.138], [-6.098, -9.063, 17.159], [-2.854, -3.399, 17.122], [-1.321, -6.782, 17.129], [0.19, -10.18, 17.177], [-4.8, -2.277, 18.511], [-7.199, -3.402, 18.482], [-5.675, -6.792, 18.516], [-4.148, -10.18, 18.501], [-0.896, -4.533, 18.505], [0.628, -7.918, 18.497], [-0.019, -0.016, 18.505], [-3.288, -5.654, 18.495], [-1.762, -9.051, 18.51], [-2.407, -1.155, 18.51], [-5.238, -4.524, 19.838], [1.066, -5.657, 19.856], [-6.106, -9.052, 19.865], [-6.76, -1.149, 19.841], [-1.325, -6.793, 19.836], [0.196, -10.176, 19.867], [-0.457, -2.279, 19.884], [-3.718, -7.918, 19.838], [-4.367, -0.013, 19.858], [-2.852, -3.401, 19.846], [-5.672, -6.785, 21.213], [0.629, -7.918, 21.204], [-0.022, -0.017, 21.204], [-7.195, -3.411, 21.208], [-1.761, -9.044, 21.207], [-2.418, -1.151, 21.223], [-0.9, -4.533, 21.207], [-4.151, -10.175, 21.209], [-4.805, -2.283, 21.209], [-3.285, -5.66, 21.207]]}}, {"contact_face": "(100)", "contact_strains_percent": [-0.9, -4.7], "area_angstrom2": 81.8, "formula": "Cd34Rh84Se40", "electron_barrier_eV": -0.54, "hole_barrier_eV": 1.96, "interface_energy_J_per_m2": 0.86, "rough_electron_barrier_at_the_opposite_face_eV": 0.13, "depth_of_the_deepest_atom_whose_bonding_differs_from_the_bulks_angstrom": 3.5, "k_mesh": [4, 4, 1], "largest_force_eV_per_angstrom": 0.033, "relaxation_settled": true, "thickest_mixed_layer_angstrom": 0.0, "contact_atoms": 84, "contact_atoms_over_3.6_angstrom_from_the_semiconductors": 50, "structure_from_the_learned_potential": {"lattice_angstrom": [[0.0, 7.528, 0.0], [-10.865, -3.764, 0.0], [-2.239, -0.194, 39.353]], "species": ["Rh", "Rh", "Rh", "Rh", "Rh", "Rh", "Rh", "Rh", "Rh", "Rh", "Rh", "Rh", "Rh", "Rh", "Rh", "Rh", "Rh", "Rh", "Rh", "Rh", "Rh", "Rh", "Rh", "Rh", "Se", "Se", "Se", "Se", "Cd", "Cd", "Cd", "Cd", "Se", "Se", "Se", "Se", "Se", "Cd", "Cd", "Cd", "Cd", "Cd", "Se", "Se", "Se", "Se", "Se", "Cd", "Cd", "Cd", "Cd", "Cd", "Se", "Se", "Se", "Se", "Se", "Cd", "Cd", "Cd", "Cd", "Cd", "Se", "Se", "Se", "Se", "Se", "Cd", "Cd", "Cd", "Cd", "Cd", "Se", "Se", "Se", "Se", "Se", "Cd", "Cd", "Cd", "Cd", "Cd", "Se", "Se", "Se", "Se", "Se", "Cd", "Cd", "Cd", "Cd", "Cd", "Se", "Se", "Se", "Se", "Se", "Se", "Rh", "Rh", "Rh", "Rh", "Rh", "Rh", "Rh", "Rh", "Rh", "Rh", "Rh", "Rh", "Rh", "Rh", "Rh", "Rh", "Rh", "Rh", "Rh", "Rh", "Rh", "Rh", "Rh", "Rh", "Rh", "Rh", "Rh", "Rh", "Rh", "Rh", "Rh", "Rh", "Rh", "Rh", "Rh", "Rh", "Rh", "Rh", "Rh", "Rh", "Rh", "Rh", "Rh", "Rh", "Rh", "Rh", "Rh", "Rh", "Rh", "Rh", "Rh", "Rh", "Rh", "Rh", "Rh", "Rh", "Rh", "Rh", "Rh", "Rh"], "cartesian_positions_angstrom": [[-5.438, 0.551, -16.054], [-5.436, 4.315, -16.054], [-1.807, 0.542, -16.023], [-9.068, 4.306, -16.022], [-7.268, -1.309, -16.032], [-3.606, 2.455, -16.031], [-7.267, 2.417, -15.998], [-3.61, 6.181, -15.997], [-9.067, 0.558, -15.969], [-1.809, 4.323, -15.968], [-0.003, 6.178, -15.943], [-0.004, 2.453, -15.945], [-7.239, 4.313, -14.171], [-3.634, 0.548, -14.169], [-5.467, 2.44, -14.153], [-5.409, -1.322, -14.152], [-0.004, 0.559, -14.077], [-7.205, 0.56, -14.063], [-3.671, 4.324, -14.056], [-1.872, 6.207, -13.976], [-9.0, 2.444, -13.971], [-1.845, 2.441, -13.979], [-9.029, -1.322, -13.976], [-0.005, 4.32, -13.89], [-3.812, 2.242, -12.435], [-7.062, -1.524, -12.432], [-0.005, 6.355, -12.412], [-0.004, 2.284, -12.371], [-3.938, -0.868, -11.876], [-6.942, 2.904, -11.875], [-2.089, 4.422, -11.777], [-8.782, 0.659, -11.775], [-4.327, -0.081, -9.382], [-6.545, 3.682, -9.38], [-2.164, 3.858, -9.248], [-8.709, 0.096, -9.246], [-0.004, 0.104, -9.395], [-10.868, -1.259, -8.404], [-6.521, -1.284, -8.446], [-8.813, 2.644, -8.366], [-2.059, 6.406, -8.367], [-4.35, 2.479, -8.447], [-10.865, -1.255, -5.757], [-6.519, -1.255, -5.757], [-8.692, 2.509, -5.757], [-2.173, 6.273, -5.757], [-4.346, 2.509, -5.757], [-8.692, 0.0, -4.877], [-4.346, 0.0, -4.877], [-6.519, 3.764, -4.877], [0.0, 0.0, -4.877], [-2.173, 3.764, -4.877], [-8.692, 0.0, -2.212], [-4.346, 0.0, -2.212], [-6.519, 3.764, -2.212], [0.0, 0.0, -2.212], [-2.173, 3.764, -2.212], [-10.865, -1.255, -1.332], [-6.519, -1.255, -1.332], [-8.692, 2.509, -1.332], [-2.173, 6.273, -1.332], [-4.346, 2.509, -1.332], [-10.865, -1.255, 1.332], [-6.519, -1.255, 1.332], [-8.692, 2.509, 1.332], [-2.173, 6.273, 1.332], [-4.346, 2.509, 1.332], [-8.692, 0.0, 2.212], [-4.346, 0.0, 2.212], [-6.519, 3.764, 2.212], [0.0, 0.0, 2.212], [-2.173, 3.764, 2.212], [-8.692, 0.0, 4.877], [-4.346, 0.0, 4.877], [-6.519, 3.764, 4.877], [0.0, 0.0, 4.877], [-2.173, 3.764, 4.877], [-10.865, -1.255, 5.757], [-6.519, -1.255, 5.757], [-8.692, 2.509, 5.757], [-2.173, 6.273, 5.757], [-4.346, 2.509, 5.757], [-10.842, -1.209, 8.458], [-6.474, -1.262, 8.449], [-8.738, 2.51, 8.449], [-2.177, 6.242, 8.458], [-4.351, 2.566, 8.472], [-4.318, 0.044, 9.195], [-10.902, 3.803, 9.211], [-8.639, 0.004, 9.283], [-6.571, 3.764, 9.309], [-2.159, 3.765, 9.426], [-4.025, 4.142, 11.891], [-0.476, 4.138, 11.89], [-7.634, 4.119, 11.905], [-7.719, 0.349, 11.911], [-0.419, 0.344, 11.928], [-4.066, 0.342, 11.927], [-3.661, 2.253, 13.434], [-0.828, 2.252, 13.444], [-8.067, 2.24, 13.452], [-7.287, -1.527, 13.453], [-0.045, 5.995, 13.466], [-4.444, -1.535, 13.469], [-5.868, 0.753, 13.486], [-9.485, -3.011, 13.49], [-2.245, -0.034, 13.49], [-5.854, 3.727, 13.503], [-9.502, -0.036, 13.501], [-2.246, 4.522, 13.516], [-7.676, 4.118, 15.467], [-7.677, 0.358, 15.465], [-4.059, 0.359, 15.467], [-0.429, 0.36, 15.468], [-0.434, 4.119, 15.48], [-4.054, 4.121, 15.481], [-5.866, 2.238, 15.622], [-9.486, -1.525, 15.622], [-2.243, 6.009, 15.626], [-2.246, 2.237, 15.633], [-9.487, 2.237, 15.641], [-5.869, -1.527, 15.642], [-9.49, 0.366, 17.494], [-7.689, -1.525, 17.497], [-0.424, 2.237, 17.494], [-9.487, 4.111, 17.489], [-7.666, 2.239, 17.497], [-4.066, 2.237, 17.495], [-2.245, 0.369, 17.488], [-0.445, 6.003, 17.498], [-5.868, 0.347, 17.489], [-4.044, 6.003, 17.499], [-2.245, 4.11, 17.496], [-5.865, 4.13, 17.495], [-9.492, -1.525, 19.444], [-7.675, 4.122, 19.442], [-0.434, 0.358, 19.447], [-9.494, 2.24, 19.449], [-7.68, 0.358, 19.442], [-4.055, 0.358, 19.446], [-2.245, 6.007, 19.45], [-0.441, 4.122, 19.45], [-5.86, -1.524, 19.45], [-4.049, 4.121, 19.449], [-2.244, 2.237, 19.451], [-5.862, 2.239, 19.445], [-9.499, 4.117, 21.396], [-7.68, 2.238, 21.373], [-0.462, 5.999, 21.412], [-9.498, 0.357, 21.391], [-7.674, -1.525, 21.372], [-4.026, 5.999, 21.413], [-2.244, 4.11, 21.414], [-0.436, 2.244, 21.41], [-5.855, 4.121, 21.392], [-4.052, 2.244, 21.411], [-2.244, 0.37, 21.4], [-5.854, 0.354, 21.396]]}, "structure_relaxed_in_r2scan": {"lattice_angstrom": [[0.0, 7.528, 0.0], [-10.865, -3.764, 0.0], [-2.231, -0.194, 39.279]], "species": ["Rh", "Rh", "Rh", "Rh", "Rh", "Rh", "Rh", "Rh", "Rh", "Rh", "Rh", "Rh", "Rh", "Rh", "Rh", "Rh", "Rh", "Rh", "Rh", "Rh", "Rh", "Rh", "Rh", "Rh", "Se", "Se", "Se", "Se", "Cd", "Cd", "Cd", "Cd", "Se", "Se", "Se", "Se", "Se", "Cd", "Cd", "Cd", "Cd", "Cd", "Se", "Se", "Se", "Se", "Se", "Cd", "Cd", "Cd", "Cd", "Cd", "Se", "Se", "Se", "Se", "Se", "Cd", "Cd", "Cd", "Cd", "Cd", "Se", "Se", "Se", "Se", "Se", "Cd", "Cd", "Cd", "Cd", "Cd", "Se", "Se", "Se", "Se", "Se", "Cd", "Cd", "Cd", "Cd", "Cd", "Se", "Se", "Se", "Se", "Se", "Cd", "Cd", "Cd", "Cd", "Cd", "Se", "Se", "Se", "Se", "Se", "Se", "Rh", "Rh", "Rh", "Rh", "Rh", "Rh", "Rh", "Rh", "Rh", "Rh", "Rh", "Rh", "Rh", "Rh", "Rh", "Rh", "Rh", "Rh", "Rh", "Rh", "Rh", "Rh", "Rh", "Rh", "Rh", "Rh", "Rh", "Rh", "Rh", "Rh", "Rh", "Rh", "Rh", "Rh", "Rh", "Rh", "Rh", "Rh", "Rh", "Rh", "Rh", "Rh", "Rh", "Rh", "Rh", "Rh", "Rh", "Rh", "Rh", "Rh", "Rh", "Rh", "Rh", "Rh", "Rh", "Rh", "Rh", "Rh", "Rh", "Rh"], "cartesian_positions_angstrom": [[-5.437, 0.531, -16.049], [-5.424, 4.297, -16.05], [-1.809, 0.529, -16.035], [-9.054, 4.29, -16.034], [-7.251, -1.332, -16.033], [-3.609, 2.434, -16.037], [-7.254, 2.409, -16.037], [-3.607, 6.167, -16.038], [-9.053, 0.54, -15.999], [-1.805, 4.308, -15.999], [0.002, 6.16, -15.972], [0.004, 2.436, -15.995], [-7.223, 4.294, -14.162], [-3.634, 0.532, -14.16], [-5.489, 2.412, -14.147], [-5.37, -1.345, -14.144], [0.001, 0.544, -14.12], [-7.207, 0.542, -14.045], [-3.659, 4.304, -14.043], [-1.88, 6.191, -13.993], [-8.985, 2.435, -13.991], [-1.832, 2.421, -14.054], [-9.028, -1.347, -14.047], [0.003, 4.311, -13.922], [-3.808, 2.266, -12.47], [-7.053, -1.497, -12.47], [0.0, 6.348, -12.448], [0.001, 2.3, -12.414], [-3.898, -0.88, -11.874], [-6.962, 2.882, -11.877], [-2.064, 4.411, -11.79], [-8.798, 0.651, -11.79], [-4.325, -0.087, -9.362], [-6.54, 3.677, -9.364], [-2.155, 3.832, -9.241], [-8.71, 0.068, -9.242], [0.0, 0.068, -9.375], [-10.865, -1.289, -8.424], [-6.522, -1.298, -8.474], [-8.797, 2.61, -8.382], [-2.067, 6.375, -8.381], [-4.344, 2.466, -8.473], [-10.865, -1.255, -5.757], [-6.519, -1.255, -5.757], [-8.692, 2.509, -5.757], [-2.173, 6.273, -5.757], [-4.346, 2.509, -5.757], [-8.692, 0.0, -4.877], [-4.346, 0.0, -4.877], [-6.519, 3.764, -4.877], [0.0, 0.0, -4.877], [-2.173, 3.764, -4.877], [-8.692, 0.0, -2.212], [-4.346, 0.0, -2.212], [-6.519, 3.764, -2.212], [0.0, 0.0, -2.212], [-2.173, 3.764, -2.212], [-10.865, -1.255, -1.332], [-6.519, -1.255, -1.332], [-8.692, 2.509, -1.332], [-2.173, 6.273, -1.332], [-4.346, 2.509, -1.332], [-10.865, -1.255, 1.332], [-6.519, -1.255, 1.332], [-8.692, 2.509, 1.332], [-2.173, 6.273, 1.332], [-4.346, 2.509, 1.332], [-8.692, 0.0, 2.212], [-4.346, 0.0, 2.212], [-6.519, 3.764, 2.212], [0.0, 0.0, 2.212], [-2.173, 3.764, 2.212], [-8.692, 0.0, 4.877], [-4.346, 0.0, 4.877], [-6.519, 3.764, 4.877], [0.0, 0.0, 4.877], [-2.173, 3.764, 4.877], [-10.865, -1.255, 5.757], [-6.519, -1.255, 5.757], [-8.692, 2.509, 5.757], [-2.173, 6.273, 5.757], [-4.346, 2.509, 5.757], [-10.881, -1.193, 8.432], [-6.502, -1.246, 8.427], [-8.72, 2.521, 8.426], [-2.181, 6.261, 8.427], [-4.339, 2.578, 8.436], [-4.334, 0.051, 9.182], [-10.89, 3.81, 9.187], [-8.684, 0.01, 9.287], [-6.539, 3.776, 9.308], [-2.177, 3.81, 9.507], [-3.996, 4.118, 11.88], [-0.466, 4.117, 11.87], [-7.606, 4.097, 11.881], [-7.711, 0.334, 11.888], [-0.4, 0.326, 11.902], [-4.054, 0.327, 11.901], [-4.039, 2.231, 13.461], [-0.418, 2.232, 13.455], [-7.665, 2.223, 13.469], [-7.657, -1.542, 13.472], [-0.409, 5.979, 13.478], [-4.046, -1.548, 13.48], [-5.853, 0.344, 13.505], [-9.467, -3.416, 13.506], [-2.228, 0.336, 13.497], [-5.843, 4.101, 13.533], [-9.48, 0.337, 13.535], [-2.228, 4.112, 13.553], [-7.662, 4.103, 15.439], [-7.66, 0.342, 15.439], [-4.039, 0.346, 15.429], [-0.416, 0.343, 15.428], [-0.416, 4.101, 15.453], [-4.041, 4.105, 15.453], [-5.85, 2.224, 15.481], [-9.471, -1.54, 15.479], [-2.23, 5.988, 15.487], [-2.227, 2.224, 15.476], [-9.471, 2.223, 15.481], [-5.852, -1.54, 15.479], [-9.474, 0.344, 17.403], [-7.661, -1.544, 17.403], [-0.412, 2.222, 17.395], [-9.47, 4.101, 17.395], [-7.661, 2.222, 17.4], [-4.044, 2.216, 17.396], [-2.227, 0.343, 17.389], [-0.42, 5.99, 17.4], [-5.855, 0.337, 17.391], [-4.037, 5.993, 17.403], [-2.228, 4.103, 17.408], [-5.847, 4.109, 17.406], [-9.474, -1.542, 19.353], [-7.658, 4.103, 19.354], [-0.417, 0.344, 19.362], [-9.479, 2.221, 19.342], [-7.665, 0.342, 19.36], [-4.038, 0.344, 19.358], [-2.227, 5.991, 19.356], [-0.423, 4.103, 19.359], [-5.843, -1.537, 19.344], [-4.036, 4.101, 19.36], [-2.229, 2.219, 19.342], [-5.848, 2.219, 19.352], [-9.474, 4.106, 21.313], [-7.666, 2.224, 21.29], [-0.436, 5.984, 21.32], [-9.48, 0.34, 21.304], [-7.656, -1.542, 21.291], [-4.022, 5.986, 21.319], [-2.228, 4.099, 21.315], [-0.424, 2.225, 21.322], [-5.846, 4.104, 21.304], [-4.032, 2.224, 21.321], [-2.229, 0.348, 21.32], [-5.842, 0.342, 21.312]]}}], "notes_on_the_results": {"notes": ["in cells 1, 2, 3 and 4 the two interfaces together are rich in the semiconductor's anions, as the search could choose among a face's endings and add atoms; a real contact with fewer to draw on could have another barrier", "at electron barriers under 0.16 eV the Fermi level is inside r²SCAN's own conduction band, whose electrons may hold the barrier up", "the search could add or remove atoms at the chemical potentials given, as if from a reservoir, and the interface energy includes what that gained; had the two crystals been their only source, with pure elements left over, the same cells would give 1.50 J/m², or less if those elements reacted in turn", "the calculated gap is 0.2 to 0.4 eV narrower than the measured one"]}, "run_times": ["structure search with the learned potential PET-MAD, 8 runs (94 to 219 atoms): 549 to 1,228 s each on 16 vCPUs (AMD EPYC).", "r²SCAN relaxation in our DFT code, 2 runs (153 to 158 atoms): 523 to 1,260 s each on 16 vCPUs (AMD EPYC).", "r²SCAN single point in our DFT code (153 atoms): 685 s on 60 vCPUs (AMD EPYC).", "r²SCAN relaxation in our DFT code, 2 runs (190 to 219 atoms): 297 to 513 s each on 60 vCPUs (AMD EPYC).", "r²SCAN single point in our DFT code, 3 runs (158 to 219 atoms): 170 to 744 s each on 60 vCPUs (AMD EPYC)."]}